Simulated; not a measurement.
{"reaction": "SiF3(NHiPr) → SiF3(NH2) + propene", "what": "Loss of an alkene from NHiPr in trifluoro(isopropylamino)silane, in the gas", "ligands": {"NHiPr": "isopropylamido", "NH2": "amido"}, "about": "Each species is calculated as one uncharged molecule in vacuum, in its lowest form found, whatever its form in a real solid, liquid or vapour. Molecules are chosen to fill series, and some have never been made.", "series": ["Loss of an alkene from X in SiF3X, in the gas", "Loss of an alkene from NHiPr in Si(NHiPr)Z3, in the gas"], "method": {"program": "The DFT code, in Gaussian basis sets, with all electrons and scalar relativity (X2C).", "structures": "Shapes, conformers and spins were searched with the learned potential OrbMol-v2. The lowest few of each spin were then relaxed in PBE0-D3(BJ), which also gave the harmonic vibrations. That used x2c-TZVPPall on C and H, and the energies' basis on other atoms.", "energies": "Single points on those structures, each with a search for lower electronic states, in x2c-TZVPPall (quadruple zeta from K on) with added diffuse functions, and with no counterpoise correction. Open shells are unrestricted, and so is a singlet where that lowers it. Each species has the spin that is lowest in ωB97M-V, which is the main method. ωB97M(2) is a double hybrid.", "CCSD(T)": "On restricted Hartree–Fock orbitals, in x2c-TZVPPall, plus MP2's change on going to x2c-QZVPPall with added diffuse functions. Hf to Hg instead have cc-pwCVTZ-PP and cc-pwCVQZ-PP, with core potentials. The valence is correlated, with any shells just under it, and the rest is frozen. It isn't extrapolated to a complete basis.", "thermal_terms": "An ideal gas at 1 bar, of rigid rotors with PBE0-D3(BJ)'s unscaled harmonic vibrations. The entropy of modes under about 100 cm⁻¹ is damped by Grimme's formula. Only one conformer counts, so entropies and free energies of floppy molecules are rough. All the methods share these terms, and the spin–orbit shift.", "charges_and_bond_orders": "Intrinsic charges and spin populations come from the DFT code's own form of intrinsic atomic orbitals, and bond orders are Wiberg–Mayer indices in similar orbitals.", "spin_orbit_coupling": "Only degenerate radicals' first-order lowering is counted, from their PBE0 orbitals, or for a free atom from the DFT code's built-in PBE atom."}, "check_against_measurements": "This kind of step is unchecked, as the check had no such case. On 16 measured enthalpies of reductive elimination (of H2, CH4, SiH4 or a halogen, mostly from groups 13 and 14), ωB97M-V is off by a mean of 11 kJ/mol (3.7%), and passes the marks that were set beforehand.", "check_of_the_search": "Of 139 random reactions that were searched again, with 2.5 times the effort and other random starts, 0 of 263 species and 2 of 32 saddles came out over 4 kJ/mol lower. The largest fall in a barrier was 41 kJ/mol (13%). The reaction enthalpies moved by a mean of 0.1 kJ/mol (0.04%). That leaves out 1 whose repeat hadn't ended.", "products_less_reactants": {"enthalpy_at_298_K_kJ_per_mol": {"ωB97M-V": 67.2, "PBE0-D3(BJ)": 77.7, "r²SCAN-D4": 68.9, "ωB97M(2)": 69.3, "CCSD(T)": 64.5}, "agreement": "The 5 values agree on its sign. They span 13 kJ/mol, or 20% of ωB97M-V's.", "its_parts_kJ_per_mol": {"ωB97M-V electronic energy": 78.8, "spin–orbit shift": 0.0, "PBE0-D3(BJ) zero-point energy": -14.6, "heating to 298 K": 3.0}, "PBE0-D3(BJ)_entropy_at_298_K_J_per_mol_K": 176, "ωB97M-V_Gibbs_energy_at_1_bar_kJ_per_mol": {"298 K": 15, "500 K": -23, "700 K": -60}, "D3(BJ)_dispersion's_part_of_PBE0's_value_kJ_per_mol": 11.3}, "barrier": {"path": "One step, in the reactant's spin, in which a hydrogen moves from the alkyl group's second carbon to the ligand's donor atom, whose bond to that group breaks. No other mechanism was searched, and one may be faster.", "search": "It's the lowest found in 16 tries with the learned potential OrbMol-v2, refined in PBE0-D3(BJ). Only the potential's own saddle, which lies close by, was followed downhill to both sides.", "check_against_measurements": "This kind of step is unchecked, as the check had no such case. A check on 9 measured activation energies (of β-hydride elimination from alkyls of B, Al and Ga, and of the decay of SiH4, Si2H6 and GeH4) missed its marks, as only 5 gave a saddle in PBE0. With ωB97M-V added for such saddles, 9 of the same cases give one, and ωB97M-V is off by a mean of 10 kJ/mol (6.3%), and most on Si2H6, whose saddle lies under its products. Its changes between like molecules are 83% off, and too few are clear for a verdict.", "from_the_separate_reactants_to_the_saddle_without_tunnelling": {"enthalpy_at_298_K_kJ_per_mol": {"ωB97M-V": 295.6, "PBE0-D3(BJ)": 286.7, "r²SCAN-D4": 268.3, "ωB97M(2)": 301.1, "CCSD(T)": 302.7}, "agreement": "The 5 values agree on its sign. They span 34 kJ/mol, or 12% of ωB97M-V's.", "its_parts_kJ_per_mol": {"ωB97M-V electronic energy": 318.2, "spin–orbit shift": 0.0, "PBE0-D3(BJ) zero-point energy": -22.7, "heating to 298 K": 0.1}, "PBE0-D3(BJ)_entropy_at_298_K_J_per_mol_K": -3, "ωB97M-V_Gibbs_energy_at_1_bar_kJ_per_mol": {"298 K": 297, "500 K": 297, "700 K": 297}, "D3(BJ)_dispersion's_part_of_PBE0's_value_kJ_per_mol": -1.7}, "saddle_in_PBE0-D3(BJ)": {"imaginary_wavenumber_cm⁻¹": 1726, "breaking": [{"bond": "C–H", "length_Å": 1.285, "order": 0.48}, {"bond": "N–C", "length_Å": 2.214, "order": 0.35}], "forming": [{"bond": "N–H", "length_Å": 1.485, "order": 0.29}], "moving_hydrogen's_intrinsic_charge_e": 0.31, "centre's_intrinsic_charge_e": 1.94, "atoms_Å": "Si 0.000 0.000 0.000; F -0.950 -0.314 1.235; F 0.480 -1.424 -0.514; F -0.956 0.580 -1.122; C 3.852 0.181 0.468; C 3.009 0.077 1.588; C 2.462 -1.208 2.069; N 1.352 0.903 0.376; H 4.543 1.014 0.421; H 2.743 0.587 -0.037; H 4.162 -0.738 -0.018; H 2.919 0.925 2.256; H 1.540 -1.088 2.634; H 2.310 -1.911 1.251; H 3.219 -1.639 2.736; H 1.201 1.886 0.572"}}, "rates": {"method": "Transition-state theory for this one path, with no tunnelling or recrossing. It's capped where the step or its reverse would outrun the collisions of hard spheres 5 Å across. It's the forward rate alone, in the high-pressure limit, so a small molecule at a reactor's pressure can be far slower, and a surface far faster. The rates aren't checked against measurements, and an error of 10 kJ/mol changes one 8-fold at 300 °C. The methods share their entropies, whose error can be tenfold too, and isn't in the spread.", "200 °C": {"log10_of_the_rate_per_s": {"ωB97M-V": -19.8, "PBE0-D3(BJ)": -18.8, "r²SCAN-D4": -16.8, "ωB97M(2)": -20.4, "CCSD(T)": -20.6}, "spread_across_methods_in_powers_of_ten": 3.8, "in_ωB97M-V": {"set_by": "the saddle", "ΔH_kJ_per_mol": 297, "log10_of_the_prefactor_of_exp(−ΔH/RT)_per_s": 12.9}}, "300 °C": {"log10_of_the_rate_per_s": {"ωB97M-V": -14.0, "PBE0-D3(BJ)": -13.2, "r²SCAN-D4": -11.5, "ωB97M(2)": -14.5, "CCSD(T)": -14.7}, "spread_across_methods_in_powers_of_ten": 3.1, "in_ωB97M-V": {"set_by": "the saddle", "ΔH_kJ_per_mol": 297, "log10_of_the_prefactor_of_exp(−ΔH/RT)_per_s": 13.1}}, "400 °C": {"log10_of_the_rate_per_s": {"ωB97M-V": -9.9, "PBE0-D3(BJ)": -9.2, "r²SCAN-D4": -7.8, "ωB97M(2)": -10.3, "CCSD(T)": -10.5}, "spread_across_methods_in_powers_of_ten": 2.7, "in_ωB97M-V": {"set_by": "the saddle", "ΔH_kJ_per_mol": 297, "log10_of_the_prefactor_of_exp(−ΔH/RT)_per_s": 13.2}}}, "species": [{"species": "SiF3(NHiPr)", "name": "trifluoro(isopropylamino)silane", "formula": "C3H8F3NSi", "spin": "singlet", "starts_relaxed": {"by the learned potential": 24, "by DFT, until clearly higher": 3}, "in_PBE0-D3(BJ)": {"bonds_to_the_centre": [{"ligand": "F", "count": 3, "distances_Å": {"Si–F": 1.578}, "bond_order": 0.67, "relaxed_force_constant_N_per_m": 568, "ligand's_intrinsic_charge_e": -0.56}, {"ligand": "NHiPr", "count": 1, "distances_Å": {"Si–N": 1.667}, "bond_order": 0.92, "relaxed_force_constant_N_per_m": 530, "ligand's_intrinsic_charge_e": -0.33}], "angles_degrees": {"F–Si–F": [104, 107, 109], "F–Si–N": [109, 112, 115]}, "centre's_charge_e": {"intrinsic": 1.99, "Bader": 3.29}, "dipole_moment_D": 3.13, "highest_filled_level_eV": -7.74, "orbital_gap_eV": 7.37, "zero_point_energy_kJ_per_mol": 316.9, "entropy_at_298_K_J_per_mol_K": 414, "strongest_harmonic_infrared_bands_[cm⁻¹,km/mol]": [[940, 93], [954, 190], [982, 166], [1077, 112], [1449, 102]], "atoms_Å": "Si 0.000 0.000 0.000; F -0.367 0.909 -1.236; F -1.393 -0.315 0.677; F 0.591 -1.367 -0.512; C 2.244 2.878 1.341; C 0.986 2.064 1.588; C 0.647 1.982 3.068; N 1.115 0.736 0.997; H 2.144 3.885 1.752; H 3.103 2.404 1.824; H 2.453 2.955 0.274; H 0.155 2.558 1.072; H 0.516 2.978 3.495; H -0.270 1.413 3.226; H 1.454 1.486 3.615; H 1.885 0.193 1.354"}}, {"species": "SiF3(NH2)", "name": "aminotrifluorosilane", "formula": "H2F3NSi", "spin": "singlet", "starts_relaxed": {"by the learned potential": 24, "by DFT, until clearly higher": 3}, "in_PBE0-D3(BJ)": {"bonds_to_the_centre": [{"ligand": "F", "count": 3, "distances_Å": {"Si–F": 1.574}, "bond_order": 0.68, "relaxed_force_constant_N_per_m": 586, "ligand's_intrinsic_charge_e": -0.55}, {"ligand": "NH2", "count": 1, "distances_Å": {"Si–N": 1.672}, "bond_order": 0.91, "relaxed_force_constant_N_per_m": 495, "ligand's_intrinsic_charge_e": -0.35}], "angles_degrees": {"F–Si–F": [106, 110], "F–Si–N": [109, 110, 116]}, "centre's_charge_e": {"intrinsic": 2.01, "Bader": 3.3}, "dipole_moment_D": 2.81, "highest_filled_level_eV": -8.71, "orbital_gap_eV": 8.16, "zero_point_energy_kJ_per_mol": 92.9, "entropy_at_298_K_J_per_mol_K": 325, "strongest_harmonic_infrared_bands_[cm⁻¹,km/mol]": [[292, 160], [962, 208], [999, 237], [1010, 240], [1577, 78]], "atoms_Å": "Si 0.000 0.000 0.000; F 0.395 -1.449 -0.470; F -0.399 0.886 -1.238; F 1.322 0.638 0.579; N -1.290 -0.088 1.060; H -1.357 -0.803 1.763; H -1.872 0.706 1.259"}}, {"species": "propene", "name": "propene", "formula": "C3H6", "smiles": "C=CC", "spin": "singlet"}], "run_times": ["search over shapes, conformers and spins, with the learned potential OrbMol-v2, 3 runs (7 to 16 atoms): 18 to 24 s each on 4 vCPUs (AMD EPYC).", "PBE0-D3(BJ) relaxations and vibrations, in the DFT code (16 atoms): 102 s on 8 vCPUs (AMD EPYC).", "single points in four functionals, with PBE0's charges and bond orders, in the DFT code, 2 runs (16 atoms): 67 to 96 s each on 8 vCPUs (AMD EPYC).", "PBE0-D3(BJ) relaxations and vibrations, in the DFT code, 2 runs (7 to 9 atoms): 12 to 51 s each on 4 vCPUs (AMD EPYC).", "single points in four functionals, with PBE0's charges and bond orders, in the DFT code, 2 runs (7 to 9 atoms): 27 s each on 4 vCPUs (AMD EPYC).", "CCSD(T) in a triple-zeta basis, and MP2 in a quadruple-zeta one, in the DFT code, 2 runs (16 atoms): 187 to 217 s each on 16 vCPUs (AMD EPYC).", "CCSD(T) in a triple-zeta basis, and MP2 in a quadruple-zeta one, in the DFT code, 2 runs (7 to 9 atoms): 7 to 13 s each on 8 vCPUs (AMD EPYC).", "search for the saddle point, with the learned potential OrbMol-v2 (16 atoms): 181 s on 4 vCPUs (AMD EPYC).", "PBE0-D3(BJ) saddle search and vibrations, in the DFT code (16 atoms): 81 s on 8 vCPUs (AMD EPYC)."]}